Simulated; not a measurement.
{"formula": "MnRhIrO6", "space_group": "P-31c", "property": "magnetic moments under pressure", "method": {"name": "r²SCAN+U (U = 1.7 eV on Mn), from cells of slightly less and more volume with the shape and atoms relaxed, at 0 K", "program": "dft", "known_error": "In our tests of r²SCAN on three strongly magnetic metals, the net moment's fall with pressure was within 12% of the measured one in two of them, but three times too small in YFe₂, and in 29 crystals whose d ln m/d ln V was 1 or more, another meta-GGA found no magnetic order in half, and typically differed by a factor of two in the rest."}, "notes": ["The values leave out spin–orbit coupling.", "The remaining notes are on the crystal's structure and ground state.", "The magnetic orders were compared without spin–orbit coupling, which is strong on Rh and Ir, and can change which is lowest.", "r²SCAN+U can choose the wrong magnetic order, or give one to a crystal that really has none."], "caution": "The crystal's structure or ground state is in some doubt; see the notes after the results.", "structure": {"cell": {"a": 5.034, "c": 8.692}, "sites": [["Mn", "2b", 0, 0, 0], ["Rh", "2c", "1/3", "2/3", 0.25], ["Ir", "2d", "2/3", "1/3", 0.25], ["O", "12i", 0.0043, 0.3487, 0.6265]], "relaxed_in": "r²SCAN+U (U = 1.7 eV on Mn)", "starting_structure": "a calculated one from the Alexandria database"}, "values": {"log_moment_slope_with_log_volume": 1.59, "hydrostatic_bulk_modulus_GPa": 101}, "ground_state": {"method": "r²SCAN+U", "program": "dft", "energy_above_hull_meV_per_atom": 153, "magnetic_order": "ferrimagnetic", "kind_of_order_is_decided_in_this_method": false}, "notes_on_the_results": {"notes": ["With 2% less and more volume (steps of 0.02 in ln V), and the shape and atoms relaxed, in the same magnetic order, the pressure changes by +2.11 and −1.91 GPa, which is a bulk modulus of 101 GPa. Each 1% of volume changes a by 0.26% and c by 0.48%.", "The integral of the spin density's size, which is 0.82 μB per atom, changes by −3.38% when squeezed and by +2.97% when stretched, so d ln m/d ln V is 1.59. The net moment doesn't change.", "The remaining notes are on the crystal's structure and ground state.", "The crystal comes out as a metal with its U, which suits insulators: a U favours moments, and an order of charges or orbitals that would open a gap can be missed."]}, "run_times": {"this_property": ["r²SCAN+U relaxation in a fixed cell, 5 runs (18 atoms, 600 k-points, spin-polarised): from 27 s (1 step) to 52 s (4 steps) on 16 vCPUs (Intel Xeon), summing to 3.6 min."]}}